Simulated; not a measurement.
{"formula": "CuPdF4", "space_group": "P2_1/c", "property": "relaxed structure and formation energy", "method": {"name": "r²SCAN", "program": "dft", "known_error": "On layered and molecular crystals in our tests, it missed measured formation enthalpies by 0.09 eV per atom on average, and without dispersion forces made volumes 4% too large. Its competing phases and elements may have used any of our builds. Put on one zero, their energies agreed within 0.13 meV per atom in nine of ten, but about one magnetic run in fifty ended in another state."}, "notes": ["A learned potential took the relaxation's first steps, and DFT finished it. No distortion of lower symmetry was looked for, except any that an order of spins or orbitals brings, so the crystal may be unstable against one.", "The hull is built from a list of measured and predicted phases of these elements, in the same method. Most of those were relaxed by a learned potential and then loosely by DFT, which in a few left the potential's cell as it was.", "In our tests the cohesive energies of 22 transition metals missed by 0.4 eV per atom on average, and a compound carries its elements' errors in proportion.", "A label such as F1 counts that element's sites, in the structure's order.", "The formation energy is relative to fcc Cu, fcc Pd (ferromagnetic in r²SCAN, unlike the real metal; the moments lower that metal by about 10 meV per Pd atom) and F₂ molecules.", "Our list of phases has no other structure of this formula, so none was compared.", "r²SCAN can choose the wrong magnetic order, or give one to a crystal that really has none."], "caution": "Some of these results are doubtful; see the notes after them.", "values": {"formation_energy_eV_per_atom": -1.565, "energy_above_hull_meV_per_atom": 57, "cohesive_energy_eV_per_atom": 3.48, "band_gap_eV": 0.62, "gap_is_direct": false, "least_direct_gap_eV": 0.71, "density_g_per_cm3": 5.21, "volume_Å3_per_atom": 13.07, "magnetic_order": "ferromagnetic", "kind_of_order_is_decided_in_this_method": false, "net_moment_μB_per_formula_unit": 1.0, "dimensions_of_bonding": 2, "is_polar": false, "nearest_neighbours_Å": {"Cu–F": 1.88, "Pd–F": 1.97}, "neighbours": {"Cu": "6 F (2 at 1.88, 2 at 1.92 and 2 at 2.65 Å) [CuF₄ square]", "Pd": "6 F (2 at 1.97, 2 at 2.01 and 2 at 2.73 Å) [PdF₄ square; 2 more F at 3.19 Å]", "F1": "2 Cu at 1.92 and 2.65 Å and 1 Pd at 2.01 Å", "F2": "1 Cu at 1.88 Å and 2 Pd at 1.97 and 2.73 Å"}, "shortest_distances_of_other_pairs_Å": {"Cu–Pd": 3.45}, "lowest_mixture_of_other_formulas": [{"formula": "CuF2", "space_group": "P2_1/c", "share_of_atoms": 0.5, "formation_energy_eV_per_atom": -1.833, "structure_is_from": "the Materials Project"}, {"formula": "PdF2", "space_group": "Pa-3", "share_of_atoms": 0.5, "formation_energy_eV_per_atom": -1.412, "structure_is_from": "the Materials Project"}], "energy_above_that_mixture_meV_per_atom": 57}, "structure": {"cell": {"a": 5.323, "b": 4.39, "c": 6.949, "beta": 105.1}, "sites": [["Cu", "2a", 0, 0, 0], ["Pd", "2d", 0.5, 0, 0.5], ["F", "4e", 0.1489, 0.1818, 0.3763], ["F", "4e", 0.3331, 0.6623, 0.6075]], "relaxed_in": "r²SCAN", "before_relaxation": {"source": "a calculated one from the Open Quantum Materials Database", "space_group": "P2_1/c", "cell": {"a": 5.403, "b": 4.411, "c": 6.432, "beta": 107.4}, "sites": [["Cu", "2a", 0, 0, 0], ["Pd", "2d", 0.5, 0, 0.5], ["F", "4e", 0.1466, 0.1846, 0.3606], ["F", "4e", 0.3408, 0.6701, 0.6271]]}}, "notes_on_the_results": {"notes": ["Through its 6 F, Cu shares edges with 2 Pd, and corners with 4 Cu (Cu–F–Cu 128°) and 4 Pd. Through its 6 F, Pd shares edges with 2 Cu, and corners with 4 Cu and 4 Pd (Pd–F–Pd 121°).", "The strongest bonds, judged by their lengths, form layers, and the shortest contact between those is Cu–F at 2.65 Å.", "The PdF₂ in the mixture lies 2 meV per atom below its usual form, which is in space group P4_2/mnm (COD 2310524).", "The magnetic order is undecided, since the lowest states are too close to rank with confidence.", "The gap depends on the order: in r²SCAN and on the same k-points, another state, with opposed spins and no net moment, has a gap that is 0.20 eV wider.", "The band gap runs from the top of the valence bands at Γ in the majority spin to the bottom of the conduction bands at a point near k = (0.18, 0, 0.43) in the other. The least direct gap within one spin lies at a point near k = (0.18, 0, −0.49). Here k is in the reciprocal axes of the conventional cell.", "Without a U, the gap in r²SCAN of a compound with moments on an open d shell can be several times too narrow."]}, "run_times": {"relaxation_and_ground_state": ["The learned potential PET-MAD, first guess at the structure, which DFT may not use (12 atoms): 12 s on 4 vCPUs (AMD EPYC).", "r²SCAN single point, 7 runs (12 atoms): from 11 s (120 k-points, light settings) to 20 s (150 k-points, spin-polarised, light settings) on 4 vCPUs (AMD EPYC), summing to 1.9 min.", "r²SCAN single point, 18 runs (spin-polarised): from 7 s (12 atoms, 120 k-points, light settings) to 42 s (48 atoms, 40 k-points, light settings) on 16 vCPUs (AMD EPYC), summing to 5.3 min.", "r²SCAN relaxation, 5 runs (spin-polarised): from 17 s (12 atoms, 240 k-points, 2 steps) to 54 s (24 atoms, 144 k-points, 3 steps) on 16 vCPUs (AMD EPYC), summing to 2.5 min.", "r²SCAN single point with band energies, 2 runs (12 atoms, 288 k-points, spin-polarised): 12 s (bands at 16 k-points) and 28 s (bands at 229 k-points) on 16 vCPUs (AMD EPYC).", "Together these used 2.4 vCPU-hours."]}}